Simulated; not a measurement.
{"formula": "Mn4Fe2Ga3", "space_group": "P-3m1", "property": "magnetic moments under pressure", "method": {"name": "r²SCAN, from cells of slightly less and more volume with the shape and atoms relaxed, at 0 K", "program": "dft", "known_error": "In our tests of r²SCAN on three strongly magnetic metals, the net moment's fall with pressure was within 12% of the measured one in two of them, but three times too small in YFe₂, and in 29 crystals whose d ln m/d ln V was 1 or more, another meta-GGA found no magnetic order in half, and typically differed by a factor of two in the rest."}, "notes": ["r²SCAN can give V, Cr or Mn moments that are too large, or that the real metal lacks, and may then make it far too soft. In one test, on ten metals in which a third or more of the atoms were of those elements and had at least 1 μB, three bulk moduli were 24 to 43% below the measured ones, and the rest within 18%.", "The remaining notes are on the crystal's structure and ground state.", "r²SCAN puts the magnetic metals Cr, Fe and Co too low in energy beside many of their compounds, so one that has been made can seem unstable, most of all where that element is among its competing phases.", "r²SCAN can give a metal moments that are too large, or that the real one lacks, and can choose the wrong order.", "r²SCAN's large moments on Mn made several metals' volumes over 5% too large in our tests."], "structure": {"cell": {"a": 4.231, "c": 7.886}, "sites": [["Mn", "2c", 0, 0, 0.3336], ["Mn", "2d", "1/3", "2/3", 0.1094], ["Fe", "2d", "1/3", "2/3", 0.4428], ["Ga", "1a", 0, 0, 0], ["Ga", "2d", "1/3", "2/3", 0.7579]], "relaxed_in": "r²SCAN", "starting_structure": "a calculated one from the Alexandria database"}, "values": {"log_moment_slope_with_log_volume": 0.76, "hydrostatic_bulk_modulus_GPa": 99.3}, "ground_state": {"method": "r²SCAN", "program": "dft", "energy_above_hull_meV_per_atom": 52, "magnetic_order": "ferromagnetic"}, "notes_on_the_results": {"notes": ["With 2% less and more volume (steps of 0.02 in ln V), and the shape and atoms relaxed, in the same magnetic order, the pressure changes by +2.10 and −1.87 GPa, which is a bulk modulus of 99.3 GPa. Each 1% of volume changes a by 0.30% and c by 0.40%.", "The integral of the spin density's size, which is 2.33 μB per atom, changes by −1.54% when squeezed and by +1.50% when stretched, so d ln m/d ln V is 0.76. The net moment changes by −0.303 and +0.300 μB per formula unit."]}, "run_times": {"this_property": ["r²SCAN relaxation in a fixed cell, 7 runs (9 atoms, 972 k-points, spin-polarised): from 18 s to 28 s (both of those: 4 steps) on 16 vCPUs (AMD EPYC), summing to 2.6 min."]}}